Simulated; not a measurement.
{"formula": "Ca2AgAu4Ge3", "space_group": "P-4m2", "property": "relaxed structure and formation energy", "method": {"name": "r²SCAN", "program": "our DFT code", "known_error": "On alloys and other crystals with few anions or none in our tests, it missed measured formation enthalpies by 0.05 eV per atom and volumes by 1.5% on average. Its competing phases and elements may have used any of our builds. Put on one zero, their energies agreed within 0.13 meV per atom in nine of ten, but about one magnetic run in fifty ended in another state."}, "notes": ["A learned potential took the relaxation's first steps, and DFT finished it. No distortion of lower symmetry was looked for, except any that an order of spins or orbitals brings, so the crystal may be unstable against one.", "The values with spin–orbit coupling rest on a further run, with no atom moved. All the others leave it out. In our tests on six compounds, our DFT code and VASP differed by 0.01 eV per atom on average in the coupling's effect on the formation energy.", "The hull is built from a list of measured and predicted phases of these elements, in the same method. Most of those were relaxed by a learned potential and then loosely by DFT, which in a few left the potential's cell as it was.", "In our tests the cohesive energies of 22 transition metals missed by 0.4 eV per atom on average, and a compound carries its elements' errors in proportion.", "The states at the Fermi level are averaged over about 0.1 eV.", "A label such as Au1 counts that element's sites, in the structure's order.", "The formation energy is relative to fcc Ca, fcc Ag, fcc Au and diamond Ge.", "Our list of phases has no other structure of this formula, so none was compared."], "values": {"formation_energy_eV_per_atom": -0.433, "energy_above_hull_meV_per_atom": 68, "cohesive_energy_eV_per_atom": 3.67, "band_gap_eV": 0.0, "states_at_fermi_level_per_eV_per_atom": 0.35, "unenhanced_sommerfeld_coefficient_mJ_per_K2_per_mol_of_atoms": 0.82, "density_g_per_cm3": 9.52, "volume_Å3_per_atom": 20.82, "magnetic_order": "none", "formation_energy_with_spin_orbit_eV_per_atom": -0.447, "band_gap_with_spin_orbit_eV": 0.0, "states_at_fermi_level_with_spin_orbit_per_eV_per_atom": 0.35, "dimensions_of_bonding": 3, "is_polar": false, "nearest_neighbours_Å": {"Au–Ge": 2.45, "Ag–Au": 2.69, "Ca–Ge": 3.32}, "neighbours": {"Ca": "6 Ge (4 at 3.32 and 2 at 3.56 Å), 8 Au (4 at 3.32 and 4 at 3.44 Å) and 2 Ag at 3.56 Å [1 more Ge at 4.09 Å]", "Ag": "4 Au at 2.69 Å, 4 Ge at 3.09 Å and 4 Ca at 3.56 Å [distorted cuboctahedron]", "Au1 and Au2": "4 Ge at 2.61 Å, 4 Au at 3.09 Å and 4 Ca at 3.44 Å", "Au3": "3 Ge (1 at 2.45 and 2 at 2.69 Å), 2 Ag at 2.69 Å and 4 Ca at 3.32 Å", "Ge1": "4 Au at 2.69 Å, 4 Ag at 3.09 Å and 4 Ca at 3.56 Å [distorted cuboctahedron]", "Ge2": "5 Au (1 at 2.45 and 4 at 2.61 Å) and 4 Ca at 3.32 Å"}, "lowest_mixture_of_other_formulas": [{"formula": "CaAuGe", "space_group": "Pnma", "share_of_atoms": 0.412, "formation_energy_eV_per_atom": -0.788, "structure_is_from": "the Materials Project"}, {"formula": "Ca3Au9Ge2", "space_group": "Pnnm", "share_of_atoms": 0.292, "formation_energy_eV_per_atom": -0.557, "structure_is_from": "the Materials Project"}, {"formula": "Ag4Au3", "space_group": "Immm", "share_of_atoms": 0.175, "formation_energy_eV_per_atom": -0.074, "structure_is_from": "Alexandria"}, {"formula": "Ge", "share_of_atoms": 0.121}], "energy_above_that_mixture_meV_per_atom": 68}, "structure": {"cell": {"a": 4.363, "c": 10.937}, "sites": [["Ca", "2g", 0, 0.5, 0.257], ["Ag", "1a", 0, 0, 0], ["Au", "1c", 0.5, 0.5, 0.5], ["Au", "1d", 0, 0, 0.5], ["Au", "2g", 0, 0.5, 0.8554], ["Ge", "1b", 0.5, 0.5, 0], ["Ge", "2g", 0, 0.5, 0.6311]], "relaxed_in": "r²SCAN", "before_relaxation": {"source": "a calculated one from the Alexandria database", "space_group": "P-4m2", "cell": {"a": 4.4, "c": 11.124}, "sites": [["Ca", "2g", 0, 0.5, 0.2568], ["Ag", "1a", 0, 0, 0], ["Au", "1c", 0.5, 0.5, 0.5], ["Au", "1d", 0, 0, 0.5], ["Au", "2g", 0, 0.5, 0.8532], ["Ge", "1b", 0.5, 0.5, 0], ["Ge", "2g", 0, 0.5, 0.6301]]}}, "notes_on_the_results": {"notes": ["No lower state came from starting with parallel spins."]}, "run_times": {"relaxation_and_ground_state": ["The learned potential PET-MAD, first guess at the structure, which DFT may not use (10 atoms): 12 s on 4 vCPUs (AMD EPYC).", "Our DFT code, r²SCAN single point, 5 runs (10 atoms): from 12 s (144 k-points, light settings) to 49 s (144 k-points, spin-polarised, light settings) on 4 vCPUs, summing to 2.0 min.", "Our DFT code, r²SCAN relaxation, 2 runs (10 atoms, 6 steps): 16 s (196 k-points) and 23 s (432 k-points) on 16 vCPUs (AMD EPYC).", "Our DFT code, r²SCAN single point with band energies (10 atoms, 256 k-points, bands at 121 k-points): 20 s on 16 vCPUs (AMD EPYC).", "Our DFT code, r²SCAN single point with density of states (10 atoms, 147 k-points, 1,176-point k-mesh for the density of states): 17 s on 16 vCPUs (AMD EPYC).", "Our DFT code, r²SCAN+SOC single point with density of states (10 atoms, 147 k-points, 1,176-point k-mesh for the density of states): 49 s on 16 vCPUs (AMD EPYC).", "Together these used 42 vCPU-minutes."]}}